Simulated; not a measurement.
{"formula": "Mg8Pt2Ga", "space_group": "C2/m", "property": "relaxed structure and formation energy", "method": {"name": "r²SCAN", "program": "our DFT code", "known_error": "On alloys and other crystals with few anions or none in our tests, it missed measured formation enthalpies by 0.05 eV per atom and volumes by 1.5% on average. Its competing phases and elements may have used any of our builds. Put on one zero, their energies agreed within 0.13 meV per atom in nine of ten, but about one magnetic run in fifty ended in another state."}, "notes": ["A learned potential took the relaxation's first steps, and DFT finished it. No distortion of lower symmetry was looked for, except any that an order of spins or orbitals brings, so the crystal may be unstable against one.", "The values with spin–orbit coupling rest on a further run, with no atom moved. All the others leave it out. In our tests on six compounds, our DFT code and VASP differed by 0.01 eV per atom on average in the coupling's effect on the formation energy.", "The hull is built from a list of measured and predicted phases of these elements, in the same method. Most of those were relaxed by a learned potential and then loosely by DFT, which in a few left the potential's cell as it was.", "In our tests the cohesive energies of 22 transition metals missed by 0.4 eV per atom on average, and a compound carries its elements' errors in proportion.", "The states at the Fermi level are averaged over about 0.1 eV.", "A label such as Mg1 counts that element's sites, in the structure's order.", "The formation energy is relative to hcp Mg, fcc Pt and α-Ga.", "Our list of phases has no other structure of this formula, so none was compared."], "values": {"formation_energy_eV_per_atom": -0.474, "energy_above_hull_meV_per_atom": 20, "cohesive_energy_eV_per_atom": 3.01, "band_gap_eV": 0.0, "states_at_fermi_level_per_eV_per_atom": 0.29, "unenhanced_sommerfeld_coefficient_mJ_per_K2_per_mol_of_atoms": 0.69, "density_g_per_cm3": 5.2, "volume_Å3_per_atom": 19.01, "magnetic_order": "none", "formation_energy_with_spin_orbit_eV_per_atom": -0.461, "band_gap_with_spin_orbit_eV": 0.0, "states_at_fermi_level_with_spin_orbit_per_eV_per_atom": 0.29, "dimensions_of_bonding": 3, "is_polar": false, "nearest_neighbours_Å": {"Mg–Pt": 2.66, "Mg–Ga": 2.76}, "neighbours": {"Mg1": "2 Pt at 2.67 Å, 1 Ga at 2.76 Å and 6 Mg at 2.91 to 3.02 Å", "Mg2": "3 Pt (1 at 2.69 and 2 at 2.85 Å), 1 Ga at 2.84 Å and 8 Mg at 2.95 to 3.16 Å", "Mg3": "3 Pt (1 at 2.69 and 2 at 2.94 Å) and 8 Mg at 2.91 to 3.38 Å", "Mg4": "2 Pt at 2.66 and 3.29 Å, 2 Ga at 2.86 Å and 7 Mg at 2.97 to 3.38 Å", "Pt": "10 Mg at 2.66 to 3.29 Å", "Ga": "8 Mg (2 at 2.76, 2 at 2.84 and 4 at 2.86 Å) [distorted cube]"}, "lowest_mixture_of_other_formulas": [{"formula": "Mg3Pt", "space_group": "P6_3cm", "share_of_atoms": 0.675, "formation_energy_eV_per_atom": -0.62, "structure_is_from": "the Materials Project"}, {"formula": "Mg5Ga2", "space_group": "Ibam", "share_of_atoms": 0.273, "formation_energy_eV_per_atom": -0.142, "structure_is_from": "the Materials Project"}, {"formula": "Mg2PtGa", "space_group": "P6_3/mmc", "share_of_atoms": 0.052, "formation_energy_eV_per_atom": -0.709, "structure_is_from": "OQMD"}], "energy_above_that_mixture_meV_per_atom": 20}, "structure": {"cell": {"a": 15.422, "b": 4.491, "c": 6.567, "beta": 113.11}, "sites": [["Mg", "4i", 0.1082, 0, 0.4496], ["Mg", "4i", 0.1717, 0, 0.936], ["Mg", "4i", 0.3089, 0, 0.7231], ["Mg", "4i", 0.4769, 0, 0.2433], ["Pt", "4i", 0.3212, 0, 0.3249], ["Ga", "2a", 0, 0, 0]], "relaxed_in": "r²SCAN", "before_relaxation": {"source": "a calculated one from the Alexandria database", "space_group": "C2/m", "cell": {"a": 15.319, "b": 4.544, "c": 6.673, "beta": 113.53}, "sites": [["Mg", "4i", 0.1107, 0, 0.4481], ["Mg", "4i", 0.172, 0, 0.9316], ["Mg", "4i", 0.3123, 0, 0.73], ["Mg", "4i", 0.4771, 0, 0.2481], ["Pt", "4i", 0.3193, 0, 0.3286], ["Ga", "2a", 0, 0, 0]]}}, "notes_on_the_results": {"notes": ["The relaxed crystal is itself among the listed phases, one from Alexandria.", "No moments survive from a start with parallel spins."]}, "run_times": {"relaxation_and_ground_state": ["The learned potential PET-MAD, first guess at the structure, which DFT may not use (11 atoms): 13 s on 4 vCPUs (AMD EPYC).", "Our DFT code, r²SCAN single point, 2 runs (11 atoms): 11 s (160 k-points, light settings) and 25 s (48 k-points, spin-polarised) on 4 vCPUs (AMD EPYC).", "Our DFT code, r²SCAN single point, 2 runs (11 atoms): 8 s (160 k-points, spin-polarised, light settings) and 17 s (480 k-points) on 16 vCPUs (AMD EPYC).", "Our DFT code, r²SCAN relaxation, 2 runs (11 atoms, 5 steps): 13 s (200 k-points) and 18 s (480 k-points) on 16 vCPUs (AMD EPYC).", "Our DFT code, r²SCAN single point with band energies (11 atoms, 243 k-points, bands at 296 k-points): 19 s on 16 vCPUs (AMD EPYC).", "Our DFT code, r²SCAN single point with density of states (11 atoms, 135 k-points, 1,080-point k-mesh for the density of states): 11 s on 16 vCPUs (AMD EPYC).", "Our DFT code, r²SCAN+SOC single point with density of states (11 atoms, 135 k-points, 1,080-point k-mesh for the density of states): 44 s on 16 vCPUs (AMD EPYC).", "Together these used 38 vCPU-minutes."]}}